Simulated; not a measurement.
{"formula": "Cs2PaF7", "space_group": "C2/c", "property": "large polarons", "method": {"name": "r²SCAN, by Fröhlich's model and Feynman's solution of it, from the band masses, the Born charges and the vibrations at Γ", "program": "dft", "known_error": "In our tests on six simple semiconductors and halides, the electrons' coupling lay within 20% of the value that follows from measurements in five (listed by Devreese, arXiv:cond-mat/0004497) and was half of it in CuCl (whose measured phonon we took from memory), and holes, edges of d or f bands and compounds of Pb, Bi or Po weren't tested."}, "notes": ["Spin–orbit coupling is left out. Where an edge is made of the levels of Pa, other than s levels, it can change that carrier's mass severalfold, and the other values change with the mass.", "Masses are in electron masses, at the polar phonons' energy from each band edge, and α is the Fröhlich coupling. The model leaves out short-range forces, which can trap a carrier whatever its α.", "Here k is in the reciprocal vectors of the cell that is given.", "The remaining notes are on the crystal's structure and ground state.", "Few compounds of Pa have been made, so a missing competing phase is likelier than usual.", "Where empty 5f levels set the gap, that in r²SCAN can be far narrower than a hybrid functional's, and we haven't tested it against measurement.", "With spin–orbit coupling a gap in r²SCAN is usually too narrow, so it needn't be nearer the real one than the gap without."], "caution": "Some of these results are doubtful; see the notes after them.", "values": {"electron_frohlich_coupling": null, "electron_polaron_binding_meV": null, "electron_polaron_mass_m_e": null, "hole_frohlich_coupling": 12.9, "hole_polaron_binding_meV": null, "hole_polaron_mass_m_e": null, "mean_longitudinal_polar_phonon_meV": 33}, "structure": {"cell": {"a": 14.459, "b": 7.305, "c": 8.3, "beta": 122.63}, "sites": [["Cs", "8f", 0.1703, 0.0122, 0.1197], ["Pa", "4e", 0, 0.4693, 0.25], ["F", "4e", 0, 0.1653, 0.25], ["F", "8f", 0.0688, 0.3778, 0.0752], ["F", "8f", 0.1052, 0.3002, 0.7882], ["F", "8f", 0.1626, 0.38, 0.4725]], "relaxed_in": "r²SCAN", "starting_structure": "a measured one from the Crystallography Open Database"}, "ground_state": {"method": "r²SCAN", "program": "dft", "energy_above_hull_meV_per_atom": 0, "magnetic_order": "none"}, "notes_on_the_results": {"notes": ["ε∞ is 2.49 and ε₀ is 10.9, and 1/ε∞ − 1/ε₀, as a mean over directions, is 0.304. The longitudinal polar modes that screen most lie between 13 and 61 meV. One mean stands for them only roughly.", "Electrons, at the zone-boundary point k = (0.5, 0.5, 0): their bands are flat in some direction, so they have no mass, and the model doesn't apply.", "Holes, at Γ: the conductivity mass is 3.6, and α uses ⟨√m⟩² = 4.0. Summed over the polar modes, α is 12.91, and with a mean phonon of 34 meV the length √(ħ/2mω) is 5.3 Å. The polaron is bound by 688 meV, and its mass is 3100. With the band's anisotropy, the coupling is taken to add to the polaron's mass as α = 15.29 would in a round band. By direction and band, the masses run from about 1.8 to 6.8 or more, so one mass stands for them only roughly. The polaron's binding and mass count as no value, since so strongly coupled a carrier may well trap itself and hop, which a large polaron's model doesn't describe."]}, "run_times": {"this_property": ["r²SCAN DFPT Γ-point phonons, permittivity and Born charges with their ground state (20 atoms, 30 k-points): 10 min on 16 vCPUs (AMD EPYC).", "r²SCAN single point with band energies, 4 runs (20 atoms, 30 k-points): from 10 s (bands at 38 k-points) to 28 s (bands at 189 k-points) on 16 vCPUs (AMD EPYC), summing to 70 s.", "r²SCAN single point with band energies (20 atoms, 30 k-points, bands at 6 k-points): 15 s on 4 vCPUs (AMD EPYC).", "Together these used 3.1 vCPU-hours."]}}